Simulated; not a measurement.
{"formula": "BaIrV2O8", "space_group": "P-3", "property": "Mössbauer parameters", "of": {"nucleus": "193Ir"}, "method": {"name": "r²SCAN", "program": "dft", "known_error": "These runs use the DFT code's usual PAW data, as the ground state did."}, "notes": ["The hyperfine field rests on the calculated magnetic order, leaves out its orbital and dipolar parts, which can be as large, and isn't given as a value. It has hardly been tested at this nucleus, and may be several times off.", "Spin–orbit coupling is left out, which can move the gradients at and beside Ir. In our tests it moved some heavy elements' by next to nothing, and Bi's in Bi₂Se₃ by over half.", "The gradients are those of the magnetic state, whose order, uneven filling of the orbitals or slight distortion can give a site a gradient or an asymmetry that the structure's symmetry forbids.", "The gradient at Ir depends on how its open d shell is filled, which spin–orbit coupling, left out here, can change. In our tests on four salts of Fe with nearly degenerate d orbitals, the splittings were mostly 1.6 to 3 times too large.", "The remaining notes are on the crystal's structure and ground state.", "The magnetic orders were compared without spin–orbit coupling, which is strong on Ir, and can change which is lowest.", "r²SCAN can choose the wrong magnetic order, or give one to a crystal that really has none."], "caution": "The crystal's structure or ground state is in some doubt; see the notes after the results.", "structure": {"cell": {"a": 5.269, "c": 7.353}, "sites": [["Ba", "1a", 0, 0, 0], ["Ir", "1b", 0, 0, 0.5], ["V", "2d", "1/3", "2/3", 0.2706], ["O", "2d", "1/3", "2/3", 0.0459], ["O", "6g", 0.0616, 0.3189, 0.3352]], "relaxed_in": "r²SCAN", "starting_structure": "a calculated one from the Alexandria database"}, "values": {"sites": {"Ir": {"isomer_shift_mm_per_s": -0.87, "quadrupole_splitting_mm_per_s": 5.17, "Vzz_1e21_V_per_m2": 33.5, "asymmetry": 0, "Vzz_axis": "along c", "contact_hyperfine_field_T": null}}}, "ground_state": {"method": "r²SCAN", "program": "dft", "energy_above_hull_meV_per_atom": 59, "magnetic_order": "antiferromagnetic", "kind_of_order_is_decided_in_this_method": false}, "notes_on_the_results": {"notes": ["The parameters are for atoms at rest. Velocities are for the γ ray of 73 keV. The splitting has the sign of eQVzz, for the ground level's tabulated quadrupole moment Q of +751 mb (Stone, IAEA, INDC(NDS)-0833, 2021).", "At Ir the calculation gives a contact hyperfine field of size 38.0 T.", "By Löwdin's projections in the DFT code, Ir's d orbitals hold 6.87 electrons, and dxy + dx²−y² − (dxz + dyz)/2 − dz² is +0.54, with z along the axis of Vzz. These counts move charge from anions to cations, so they compare only between sites with like neighbours, and to about 0.03 electron. A positive imbalance makes Vzz more positive, but uneven p orbitals, which aren't counted, often outweigh it.", "The isomer shift is against Ir metal, from the density at the nucleus by a straight line that is fitted to the measured shifts of 7 sites. So few sites make the known error itself unsure, and five of them are complex ions, which we calculated in salts of our own choice.", "The remaining notes are on the crystal's structure and ground state.", "The magnetic order is undecided, since the lowest states are too close to rank with confidence.", "Without a U, the gap in r²SCAN of a compound with moments on an open d shell can be several times too narrow.", "We don't give the band gap with spin–orbit coupling, which is in doubt."]}, "run_times": {"this_property": ["r²SCAN single point with electric field gradients (24 atoms, 96 k-points, spin-polarised): 45 s on 4 vCPUs (Intel Xeon).", "r²SCAN single point (24 atoms, 96 k-points, spin-polarised): 31 s on 16 vCPUs (AMD EPYC).", "Together these used 11 vCPU-minutes."]}}